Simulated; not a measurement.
{"property": "binding energies and charge levels of a defect pair", "host": "fluorite CaF₂", "formula": "CaF2", "space_group": "Fm-3m", "defect": "Na on a site of Ca next to a vacancy of F", "symbol": "Na_Ca–v_F", "method": "The defects' values and the gaps are calculated by DFT, and not measured. The main ones are the hybrid HSE06's, with PBE0's and r²SCAN's beside them where those were obtained. The program is the DFT code, a plane-wave PAW code, at 420 eV, with one mean-value k-point in each supercell. In every functional the cell is held at r²SCAN's lattice, and the host's sites and the distances between them are r²SCAN's. At each charge r²SCAN relaxed many starts in the small cell (sites, bonds made or broken, spins and random moves), and the best of those in the main cell. HSE06 then relaxed the best few at the charges that might be stable, with further starts where a carrier might settle on one atom. PBE0, whose gap is wider, relaxed HSE06's lowest states again. Charged cells have Kumagai and Oba's correction (Phys. Rev. B 89, 195205), by our own code, with the static permittivity. Band edges are the perfect crystal's in the same functional, a hybrid's from a coarse mesh plus r²SCAN's change to a fine one, and they aren't shifted to the measured gap. As a check of the size, r²SCAN's lowest structures were relaxed again in the large cell. There is no spin–orbit coupling, dispersion term or vibrational energy. Each run's spin is collinear and fixed. Open shells with no net spin were tried only on dangling bonds in a covalent crystal, or where some moments had turned over by themselves. Holes on separate anions were mostly tried only with parallel spins, so their net spin is undecided.", "known_error": "Against 60 measured levels of pairs, most of them in Si and none a deep one in an oxide, this method's HSE06 missed by 0.09 eV on average and by at most 0.42, so close levels or spins may be in the wrong order, and 14 of the 60 came out metastable or at or beyond a band's edge. Against 18 measured binding energies HSE06 missed by 0.21 eV on average and by at most 0.74, nearly always binding too strongly. Other functionals' values weren't checked against measurements. Levels in wide-gap oxides and nitrides are probably less sure, since they move with the share of exact exchange. The large cell moved about 95% of r²SCAN's levels and bindings by 0.09 eV or less, though it tends to move a layered host's further. Searching 61 defects again, with three times the random moves, found a lower state in HSE06 for 5 of them, by 0.2 to 0.5 eV, and at 7 of 183 stable charges.", "definitions": "The two parts are nearest neighbours of their kinds of site, and an interstitial lies beside its partner or on an atom beside it. A binding energy is the separate parts' energy less the pair's, so it's positive where they attract. At a fixed charge the parts share it in the cheapest way that their counted states allow, which may leave a hole (h⁺) or an electron (e⁻) to the crystal. At a given Fermi level each has its own stable charge, and electrons come and go at that level. A neutral defect is the lowest of its neutral state and its charged ones with their carriers given to the crystal, at the band's edge or self-trapped. Each charge has the lowest sites, shape and spin that were found for it, so a level may join states on unlike sites. Levels are thermodynamic. Stable charges, structures and unlabelled values are HSE06's. A level at or just beyond an edge is of a localised state, and may lie inside the real gap, above all where HSE06's is too narrow. Another functional's values are for the same charges, from its own valence band, and may lie outside its own gap. They're left out where no such state was obtained in it, or its lowest isn't counted. A state isn't counted if a carrier has over 30% of its weight spread on the far half of the atoms, so shallow, hydrogen-like levels are missing, and such a donor or acceptor shows as charged across the gap. Nor is one in which the host breaks down at an extreme charge, by joining its anions with more holes than the parts bring or by further atoms leaving their sites, though most that have a milder charge's shape do count, as do most pairs with v_O at +2. Such states weren't searched in full. A state's energy is its cell's less the perfect cell's, with its electrons exchanged at the valence band's top and no reservoir for its atoms. Its nearest atoms are in Å from its middle. An atom's moment is the spin in its share of the cell, which can be a neighbour's dangling bond's. A small v is a vacancy.", "band_gap_eV": {"HSE06": 9.45, "PBE0": 10.22, "r2SCAN": 8.03}, "binding_energies": {"at_fixed_charge": [{"reaction": "Na_Ca(0) + v_F(+1) → Na_Ca–v_F(+1)", "binding_eV": {"HSE06": 0.22, "PBE0": 0.22, "r2SCAN": 0.28, "r2SCAN_in_the_large_cell": 0.3}}, {"reaction": "Na_Ca(-1) + v_F(+1) → Na_Ca–v_F(0)", "binding_eV": {"HSE06": 0.7, "PBE0": 0.7, "r2SCAN": 0.73, "r2SCAN_in_the_large_cell": 0.71}}, {"reaction": "Na_Ca(-1) + v_F(0) → Na_Ca–v_F(-1)", "binding_eV": {"HSE06": 0.04, "PBE0": 0.04, "r2SCAN": 0.06, "r2SCAN_in_the_large_cell": 0.05}}, {"reaction": "Na_Ca(-1) + v_F(-1) → Na_Ca–v_F(-2)", "binding_eV": {"HSE06": -0.66, "PBE0": -0.67, "r2SCAN": -0.64, "r2SCAN_in_the_large_cell": -0.63}}], "by_fermi_level_in_HSE06": [{"fermi_level": "the host's own trapped hole's", "reaction": "Na_Ca(+1) + v_F(+1) + e⁻ → Na_Ca–v_F(+1)", "binding_eV": {"HSE06": -0.06}}, {"fermi_level": "mid-gap", "reaction": "Na_Ca(-1) + v_F(+1) → Na_Ca–v_F(0)", "binding_eV": {"HSE06": 0.7}}, {"fermi_level": "the conduction band's bottom", "reaction": "Na_Ca(-1) + v_F(-1) → Na_Ca–v_F(-2)", "binding_eV": {"HSE06": -0.66}}], "between_neutral_defects_in_HSE06": {"binding_eV": {"HSE06": 7.16}, "with_their_carriers_in_the_crystal": []}, "further_apart_in_r2SCAN": {"charge": 0, "about": "Some pairings beyond nearest neighbours, on the nearest pair's kinds of site, each relaxed once at its spin, with no search. A negative energy means that it's bound more strongly.", "pairings": [{"sites_apart_Å": 4.51, "energy_above_the_nearest_pair_eV": {"r2SCAN": 0.2}}]}}, "stable_charges_in_HSE06": [1, 0, -1, -2], "charge_transition_levels": [{"transition": "(+1/0)", "above_valence_band_eV": {"HSE06": 0.73, "PBE0": 1.12, "r2SCAN": -0.1, "r2SCAN_in_the_large_cell": -0.08}, "below_conduction_band_in_HSE06_eV": 8.73}, {"transition": "(0/-1)", "above_valence_band_eV": {"HSE06": 8.32, "PBE0": 8.72, "r2SCAN": 7.13, "r2SCAN_in_the_large_cell": 7.12}, "below_conduction_band_in_HSE06_eV": 1.13}, {"transition": "(-1/-2)", "above_valence_band_eV": {"HSE06": 9.25, "PBE0": 9.67, "r2SCAN": 8.19, "r2SCAN_in_the_large_cell": 8.19}, "below_conduction_band_in_HSE06_eV": 0.2}], "parts_alone": {"Na_Ca": {"stable_charges_in_HSE06": [1, 0, -1], "charge_transition_levels": [{"transition": "(+1/0)", "above_valence_band_eV": {"HSE06": 0.68, "PBE0": 1.07, "r2SCAN": -0.22, "r2SCAN_in_the_large_cell": -0.19}, "below_conduction_band_in_HSE06_eV": 8.77}, {"transition": "(0/-1)", "above_valence_band_eV": {"HSE06": 1.2, "PBE0": 1.6, "r2SCAN": 0.35, "r2SCAN_in_the_large_cell": 0.33}, "below_conduction_band_in_HSE06_eV": 8.25}]}, "v_F": {"stable_charges_in_HSE06": [1, 0, -1], "charge_transition_levels": [{"transition": "(+1/0)", "above_valence_band_eV": {"HSE06": 7.66, "PBE0": 8.06, "r2SCAN": 6.46, "r2SCAN_in_the_large_cell": 6.45}, "below_conduction_band_in_HSE06_eV": 1.79}, {"transition": "(0/-1)", "above_valence_band_eV": {"HSE06": 8.55, "PBE0": 8.96, "r2SCAN": 7.5, "r2SCAN_in_the_large_cell": 7.5}, "below_conduction_band_in_HSE06_eV": 0.9}]}}, "states": [{"method": "HSE06", "charge": 1, "stable_for_fermi_levels_eV": [0.0, 0.73], "net_spin_μB": 1, "structure": "One Na lies on an 8-fold site of Ca, with 7 F at 2.22 to 2.39 Å. A 4-fold site of F is empty, 2.30 Å from the Na. Its largest moments, in μB, are 0.50 on F and 0.49 on F.", "energy_eV": {"HSE06": 1142.948}, "of_which_Kumagai_Oba_correction_eV": 0.064, "nearest_atoms": ["Na -0.63 0.63 -0.73", "F 0.71 -0.71 -1.88", "F -2.07 2.07 0.28", "F -2.11 2.11 -1.66", "F 0.64 2.13 -2.04", "F -1.94 -0.65 0.77", "F -2.11 -0.63 -2.08", "F 0.64 1.95 0.80", "F 0.61 -0.61 3.18", "F 3.08 -0.63 0.73", "F 0.63 -3.08 0.72", "Ca -0.85 -2.08 2.17", "Ca 2.08 0.86 2.18", "Ca 2.10 -2.10 -0.76"], "next_state_found": {"method": "HSE06", "higher_by_eV": {"HSE06": 0.03}, "net_spin_μB": 1, "structure": "One Na lies 0.35 Å from an 8-fold site of Ca, with 7 F at 2.21 to 2.48 Å. A 4-fold site of F is empty, 2.58 Å from the Na. Its largest moments, in μB, are 0.52 on F and 0.47 on F."}}, {"method": "HSE06", "charge": 0, "stable_for_fermi_levels_eV": [0.73, 8.32], "net_spin_μB": 0, "structure": "One Na lies on an 8-fold site of Ca, with 7 F at 2.30 to 2.40 Å. A 4-fold site of F is empty, 2.55 Å from the Na.", "energy_eV": {"HSE06": 1143.673}, "of_which_Kumagai_Oba_correction_eV": 0, "nearest_atoms": ["Na -0.73 0.73 -0.74", "F -2.06 2.06 -2.06", "F 0.75 2.04 -2.03", "F -2.04 2.03 0.75", "F -2.03 -0.76 -2.06", "F 0.77 1.84 0.77", "F 0.77 -0.78 -1.84", "F -1.84 -0.78 0.77", "F 0.73 -0.73 3.19", "F 3.19 -0.73 0.73", "F 0.73 -3.20 0.73", "Ca -0.75 -2.18 2.17", "Ca 2.17 -2.18 -0.75", "Ca 2.18 0.75 2.17"]}, {"method": "HSE06", "charge": -1, "stable_for_fermi_levels_eV": [8.32, 9.25], "net_spin_μB": 1, "structure": "One Na lies on an 8-fold site of Ca, with 7 F at 2.39 to 2.46 Å. A 4-fold site of F is empty, 2.42 Å from the Na. Its largest moments, in μB, are 0.17 on Ca, 0.17 on Ca, 0.17 on Ca and 0.10 on Na.", "energy_eV": {"HSE06": 1151.993}, "of_which_Kumagai_Oba_correction_eV": 0.366, "nearest_atoms": ["Na -0.70 0.70 -0.70", "Ca 2.05 0.67 2.04", "Ca -0.67 -2.05 2.04", "Ca 2.05 -2.05 -0.68", "F -2.08 2.08 -2.07", "F 0.74 2.07 -2.08", "F -2.07 -0.74 -2.07", "F -2.08 2.08 0.74", "F 0.75 2.05 0.75", "F -2.05 -0.75 0.75", "F 0.75 -0.75 -2.06", "F 0.69 -0.69 3.42", "F 0.69 -3.43 0.69", "F 3.44 -0.69 0.69"]}, {"method": "HSE06", "charge": -2, "stable_for_fermi_levels_eV": [9.25, 9.45], "net_spin_μB": 0, "structure": "One Na lies on an 8-fold site of Ca, with 7 F at 2.48 to 2.54 Å. A 4-fold site of F is empty, 2.27 Å from the Na.", "energy_eV": {"HSE06": 1161.248}, "of_which_Kumagai_Oba_correction_eV": 1.195, "nearest_atoms": ["Na -0.65 0.66 -0.66", "Ca 1.94 0.66 1.94", "Ca -0.66 -1.94 1.94", "Ca 1.95 -1.94 -0.66", "F -2.13 -0.71 -2.11", "F 0.71 2.12 -2.13", "F -2.13 2.13 0.72", "F -2.12 2.11 -2.11", "F 0.74 2.22 0.75", "F -2.23 -0.74 0.75", "F 0.75 -0.75 -2.23", "F 0.64 -0.65 3.50", "F 0.65 -3.50 0.65", "F 3.51 -0.66 0.64"]}, {"method": "HSE06", "charge": -3, "stable_for_fermi_levels_eV": null, "net_spin_μB": 1, "structure": "One Na lies on an 8-fold site of Ca, with 7 F at 2.49 to 2.60 Å. A 4-fold site of F is empty, 2.24 Å from the Na. No atom near it has a moment of 0.1 μB.", "energy_eV": {"HSE06": 1171.712}, "of_which_Kumagai_Oba_correction_eV": 2.324}], "search": {"charges_tried": [-4, -3, -2, -1, 0, 1, 2], "r2SCAN_relaxations_in_the_small_cell": 299, "r2SCAN_relaxations_in_the_main_cell": 33, "HSE06_relaxations": 16}, "host_crystal": {"lattice": "relaxed in r²SCAN", "primitive_cell_Å": ["2.7193 -2.7193 0.0000", "-2.7193 0.0000 -2.7193", "2.7193 2.7193 0.0000"], "atoms_Å": ["Ca 0.0000 0.0000 0.0000", "F 1.3596 -1.3596 -1.3596", "F 1.3596 1.3596 -1.3596"], "static_permittivity_in_r2SCAN_xx_yy_zz": [7.2, 7.2, 7.2], "supercells": {"small": {"atoms": 72, "nearest_image_Å": 10.2}, "main": {"atoms": 120, "nearest_image_Å": 12.8, "matrix": [[-4, -3, -1], [-2, 2, 1], [-2, -3, -4]], "k_point": [0.23, -0.23, 0.25]}, "large": {"atoms": 240, "nearest_image_Å": 16.3}}}, "notes_on_the_results": {"notes_with_values_in_HSE06_unless_they_name_another_method": ["In HSE06 the host traps a hole by itself, 0.40 eV from the band's edge, so a further one that a defect holds no more than 0.05 eV deeper isn't counted."]}, "run_times": ["search of many r²SCAN relaxations, four at a time, in the small cell, 10 runs (71 to 72 atoms): 602 to 1,292 s each on 16 vCPUs (AMD EPYC).", "r²SCAN relaxation, in the main cell, 35 runs: 36 to 309 s each on 8 vCPUs (AMD EPYC, Intel Xeon).", "HSE06 band edges, in the primitive cell (3 atoms): 7 s on 32 vCPUs (AMD EPYC).", "r²SCAN band edges, in the primitive cell, 2 runs (3 atoms): 5 to 17 s each on 32 vCPUs (AMD EPYC).", "HSE06 relaxation, in the main cell, 17 runs: 5 to 20 s each on one H100.", "r²SCAN relaxation, in the large cell, 6 runs: 4 to 14 s each on one H100.", "PBE0 relaxation, in the main cell, 6 runs: 5 to 8 s each on one H100.", "PBE0 band edges, in the primitive cell (3 atoms): 6 s on 32 vCPUs (AMD EPYC)."]}